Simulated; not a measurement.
{"formula": "Na3VSiO4(BO3)", "space_group": "P2_1/m", "property": "magnetic ground state among collinear orders", "method": {"name": "r²SCAN+U (U = 1 eV on V)", "program": "dft", "known_error": "On oxides and halides with a U in our tests, it told rightly whether a magnet has a net moment or is an antiferromagnet in 158 of 184, missed measured ordered moments by 0.3 μB on average, and gave an order to 10 of 11 that really have none. Its competing phases and elements may have used any of our builds. Put on one zero, their energies agreed within 0.13 meV per atom in nine of ten, but about one magnetic run in fifty ended in another state."}, "notes": ["The moments are spins alone, and a site's is that within a sphere whose radius is about 0.4 of its atom's shortest bond.", "A U can give moments to a compound with one d electron that really has none, as it does the metal SrVO₃, and VO₂, whose ions really pair."], "caution": "Some of these results are doubtful; see the notes after them.", "structure": {"cell": {"a": 5.23, "b": 6.535, "c": 8.81, "beta": 91.09}, "sites": [["Na", "2e", 0.2309, 0.25, 0.0849], ["Na", "4f", 0.2545, 0.5049, 0.7458], ["V", "2e", 0.789, 0.25, 0.6614], ["Si", "2e", 0.2803, 0.25, 0.4266], ["B", "2e", 0.734, 0.25, 0.9343], ["O", "2e", 0.1093, 0.25, 0.5804], ["O", "2e", 0.5441, 0.25, 0.8167], ["O", "2e", 0.5804, 0.25, 0.4804], ["O", "2e", 0.6803, 0.25, 0.0814], ["O", "2e", 0.9731, 0.25, 0.8706], ["O", "4f", 0.2113, 0.0522, 0.323]], "relaxed_in": "r²SCAN+U (U = 1 eV on V)", "starting_structure": "a calculated one from the Materials Project"}, "values": {"magnetic_order": "antiferromagnetic", "kind_of_order_is_decided_in_this_method": true, "net_moment_μB_per_formula_unit": 0.0, "site_moments_μB": {"V": [0.79, -0.79]}, "list_of_orders": [{"order": "the ground state's order (spins opposed in none of the V–V pairs at 4.89 Å, all at 5.23 Å and all at 7.12 Å)", "energy_meV_per_magnetic_atom": -1.5}, {"order": "spins opposed in none of the V–V pairs at 4.89 Å, all at 5.23 Å and none at 7.12 Å", "energy_meV_per_magnetic_atom": -1.4}, {"order": "spins opposed in all of the V–V pairs at 4.89 Å, none at 5.23 Å and all at 7.12 Å", "energy_meV_per_magnetic_atom": -1.0}, {"order": "spins opposed in all of the V–V pairs at 4.89 Å, none at 5.23 Å and none at 7.12 Å", "energy_meV_per_magnetic_atom": -1.0}, {"order": "parallel spins", "energy_meV_per_magnetic_atom": 0}]}, "ground_state": {"method": "r²SCAN+U", "program": "dft", "energy_above_hull_meV_per_atom": 40}, "notes_on_the_results": {"notes": ["By their coarse meshes of k-points, the list's energies can be several meV off.", "Spins are parallel out to 4.89 Å, and opposed in all of the V–V pairs at 5.23 Å and in all at 5.25 Å. The spins form alternating (101) layers, 4.5 Å apart.", "This is the lowest state found from 11 collinear starts. The list's distances and energies, per V, are from rougher runs with fewer k-points, on the structure relaxed from parallel spins. With the full k-points, and relaxed only where that promised a gain, this state lies 1.5 meV per V below parallel spins. Relaxing this order promised next to no gain, so its structure is the one to which the parallel start relaxed. The list leaves out further states, from −0.6 up.", "The electrons with a U may settle in several states, and this is the lowest that a search found in this cell."]}}